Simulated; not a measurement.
{"formula": "La2AuO2", "space_group": "I4/mmm", "property": "orbital make-up of the electronic states", "method": {"name": "r²SCAN, with Löwdin's projections of the states", "program": "our DFT code", "known_error": "In our tests on 61 crystals, our DFT code and VASP agreed within 0.05 eV on a centre and 1 point on a share nine times in ten, but another choice of orbitals often changes a share by 10 to 60% of itself, and typically moves a centre by 0.1 eV, or by 0.3 for an early metal's d and 0.7 for a metal's p."}, "notes": ["Our DFT code projects the states on free atoms' orbitals, made orthogonal by Löwdin's method, and our own script averages over energy, so counts and shares are approximate.", "A shell's centre is the mean energy of the middle 80% of its filled states, over all its element's atoms, and its marks are the means around their 10% and 90% points. Its count includes its share of the bonds, so a formally empty shell has one too.", "What a shell has below the lowest energy that is counted, as in the 2s bands of N, O and F, is left out, so its count can be short.", "Energies are from the Fermi level, and states are counted down to −12 eV. A shell may have gaps between its marks, so its centre is a mean and needn't be a level. Weight in a distant band can pull a mark far out, and the centre too.", "Densities of states are of both spins, and are converged to about 5%, except beside narrow peaks and in dips. Those at the Fermi level are averaged over about 0.1 eV, so beside a steep edge they take in its tail.", "The rest of the states lies in shells that aren't named, such as most elements' outer s, or in no orbital, as between the atoms. Most metals' empty p shells aren't projected on, so their neighbours' counts and shares take in part of that weight.", "The d shell of La is wide enough to take in part of the neighbours' states, so its weight in the filled states and at the Fermi level can be too high.", "The f shell of La is empty in the free atom, so its count is mixed in from other states, and its weight in the filled states and at the Fermi level depends much on the projection.", "These states are calculated without spin–orbit coupling, which would split Au 5d."], "values": {"filled_shells": {"La 5d": {"electrons_per_atom": 1.4, "centre_eV": -4.52, "lower_mark_eV": -5.6, "upper_mark_eV": -0.4}, "La 4f": {"electrons_per_atom": 0.2, "centre_eV": -4.18, "lower_mark_eV": -5.4, "upper_mark_eV": -1.1}, "Au 5d": {"electrons_per_atom": 9.7, "centre_eV": -4.41, "lower_mark_eV": -4.9, "upper_mark_eV": -4.1}, "O 2p": {"electrons_per_atom": 4.7, "centre_eV": -4.86, "lower_mark_eV": -5.6, "upper_mark_eV": -3.9}}, "states_at_the_fermi_level_per_eV_per_atom": 0.28, "mean_states_per_eV_per_atom_in_ranges_from_the_fermi_level": {"−1.5 to 0 eV": 0.13, "−0.3 to 0 eV": 0.4, "0 to 0.3 eV": 0.27, "0 to 1.5 eV": 0.51}, "shares_at_the_fermi_level_percent": {"La 5d": 50, "La 4f": 7, "O 2p": 4, "Au 5d": 2, "the rest": 37}, "states_at_the_fermi_level_per_eV_per_atom_of_its_element": {"La 5d": 0.35, "La 4f": 0.052, "Au 5d": 0.026, "O 2p": 0.027}}, "structure": {"cell": {"a": 4.081, "c": 12.754}, "sites": [["La", "4e", 0, 0, 0.3454], ["Au", "2a", 0, 0, 0], ["O", "4d", 0, 0.5, 0.25]], "relaxed_in": "r²SCAN", "starting_structure": "a calculated one from the Open Quantum Materials Database"}, "ground_state": {"method": "r²SCAN", "program": "our DFT code", "energy_above_hull_meV_per_atom": 0, "magnetic_order": "none"}, "notes_on_the_results": {"notes": ["Within 1.5 eV of the Fermi level the density of states, per eV and atom and averaged over about 0.1 eV, is highest (0.86) at +1.10 eV. It stays above half of that from +0.43 to +1.33 eV. Unaveraged, it is under 0.002, as in a gap or a very light band, from about −2.65 to −0.55 eV."]}, "run_times": {"this_property": ["Our DFT code, r²SCAN single point with density of states (5 atoms, 9×9×9 k-mesh, 17×17×17 k-mesh for the density of states): 6 s on 16 vCPUs (AMD EPYC)."]}}